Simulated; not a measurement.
{"formula": "Na2MnCl6", "space_group": "R-3", "property": "band gap and magnetic moments under pressure", "method": {"name": "r²SCAN+U+rVV10 (U = 1.7 eV on Mn), from cells of slightly less and more volume with the shape and atoms relaxed, at 0 K", "program": "dft", "known_error": "In our tests of r²SCAN on nine mostly stiff crystals without moments, the gap's dE/d ln V was on average 1.0 eV from the measured one and its dE/dP 7 meV per GPa, though a soft crystal's error per GPa can be many times that, and those tests say nothing of a magnet's slopes."}, "notes": ["Its molecules, chains or layers are only weakly bound to one another, so the modulus, and any slope per GPa, is rough.", "The remaining notes are on the crystal's structure and ground state.", "In our tests on five chlorides and bromides, the gap in r²SCAN with a U was up to 1.5 eV too narrow.", "r²SCAN+U+rVV10 can choose the wrong magnetic order, or give one to a crystal that really has none."], "caution": "Some of these results are doubtful; see the notes after them.", "structure": {"cell": {"a": 6.613, "c": 16.183}, "sites": [["Na", "6c", 0, 0, 0.299], ["Mn", "3a", 0, 0, 0], ["Cl", "18f", 0.0541, 0.307, 0.0818]], "relaxed_in": "r²SCAN+U+rVV10 (U = 1.7 eV on Mn)", "starting_structure": "a calculated one, made by putting other elements into a structure from the Materials Project or the Crystallography Open Database and relaxing it with the learned potential PET-OMat"}, "values": {"gap_slope_with_pressure_meV_per_GPa": -81.3, "gap_slope_with_log_volume_eV": 1.42, "least_direct_gap_slope_with_log_volume_eV": 0.57, "log_moment_slope_with_log_volume": 0.18, "hydrostatic_bulk_modulus_GPa": 17.4}, "ground_state": {"method": "r²SCAN+U+rVV10", "program": "dft", "energy_above_hull_meV_per_atom": 14, "band_gap_eV": 1.21, "magnetic_order": "ferromagnetic"}, "notes_on_the_results": {"notes": ["With 2% less and more volume (steps of 0.02 in ln V), and the shape and atoms relaxed, in the same magnetic order, the pressure changes by +0.38 and −0.32 GPa, which is a bulk modulus of 17.4 GPa. Each 1% of volume changes a by 0.21% and c by 0.59%.", "The r²SCAN+U+rVV10 gap changes by −28 meV when squeezed and by +29 meV when stretched, so dE/d ln V is 1.42 eV and dE/dP is −81.3 meV per GPa.", "The least direct gap changes by −15 meV when squeezed and by +7 meV when stretched, so its dE/d ln V is 0.57 eV and its dE/dP is −32.5 meV per GPa. The two sides differ, so that slope is rough.", "The integral of the spin density's size, which is 0.47 μB per atom, changes by −0.38% when squeezed and by +0.34% when stretched, so d ln m/d ln V is 0.18. The net moment doesn't change.", "A slope of under 1 eV in the volume is within the method's error, so even its sign is unsure.", "The remaining notes are on the crystal's structure and ground state.", "The crystal lies 14 meV per atom above another structure of this formula, one from Alexandria in space group P2_1/c."]}, "run_times": {"this_property": ["r²SCAN+U+rVV10 relaxation in a fixed cell, 5 runs (9 atoms, 6×6×6 k-mesh, spin-polarised): from 14 s (1 step) to 29 s (5 steps) on 16 vCPUs (Intel Xeon), summing to 90 s.", "r²SCAN+U+rVV10 single point with band energies, 3 runs (9 atoms, 6×6×6 k-mesh, bands at 39 k-points, spin-polarised): 7 to 10 s each on 16 vCPUs, summing to 26 s.", "Together these used 31 vCPU-minutes."]}}